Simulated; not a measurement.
{"material": "amorphous SiO₂/largely crystalline HfO₂ with an oxide layer of 50% Ag and 50% Dy", "family": "dipole layers between amorphous silica and largely crystalline hafnia", "design": {"dopant": "Ag", "codopant": "Dy", "share": 50}, "added_cations_1e14_per_cm2": {"Ag": 3.63, "Dy": 3.63}, "method": "Learned potentials made this structure. NEP89 quenched the two films, and PET-MAD relaxed them, and then, with every mass set to 25 u, melted the middle of the stack at 5000 K, held it at 3200 K for 4.5 ps, cooled it to 1400 K in 9 ps and then to 100 K, and relaxed it. r²SCAN in our DFT code at 500 eV (PAW, Γ point, dipole correction) then relaxed it for up to 12 steps, towards 0.12 eV/Å. Atoms tagged 0 stayed where the potentials put them, and those tagged 2 moved as one body. The undoped stacks' and crystalline oxides' values were calculated beforehand in our DFT code, with the same PAW files. A threshold shift is the vacuum step of a blank, which is the same stack with a layer of HfO₂, less this stack's. The learned potential is poor for open 4f shells, so it melted Y in place of Dy, and only the DFT relaxation tells the two apart. There Dy is trivalent, with its 4f electrons held in the core, so their levels are left out of the gap.", "check_against_measurements": "This method missed its check: for six elements, differences between mean shifts were 0.32 V off, where 0.25 was allowed and predicting no change gives 0.44. That supports a large change's direction, and not its size. The other quantities are unchecked. No measured shift was compared for Ag. Measured with Dy alone, in other stacks: about −0.25 V from a 1 nm cap, of which an unknown share reached the interface (Van Elshocht et al., Journal of Vacuum Science and Technology B 27, 209, 2009).", "limits": "There is no silicon channel, gate metal or fixed charge, and the layer was put at the interface by hand. The potentials have no explicit long-range electrostatics. PET-MAD's energies favour large dipoles more than r²SCAN's do, so it probably exaggerates differences between layers. The slab's free faces can set its gap. The melt's height is fixed by an assumed volume for each oxide, which the added thickness mostly repeats.", "note": "This is one small glass. Its step scatters from glass to glass by 0.6 to 1.2 V, depending on the layer, so only the mean of many is a prediction. A state's shares are as our DFT code divides it among the atoms, and another division would give other shares.", "caution": "Some of these results are doubtful; see the notes after them.", "zero_of_the_shifts": "The blank only adds HfO₂ to HfO₂, which should shift nothing, yet its vacuum step lies 0.26 ± 0.05 V from that of the stack with no layer, for an unknown cause. So the zero of these shifts is unsure by about that much, and those from the blank were mostly more negative than the measured ones.", "threshold_shift_of_all_cells_V": {"mean": -0.834, "standard_error": 0.084, "cells": 120, "mean_from_the_stack_with_no_layer": -0.566}, "r2SCAN": {"vacuum_step_hafnia_less_silica_eV": -0.572, "slab_gap_eV": 3.019, "highest_filled_state_shares": {"O": 0.48, "Si": 0.0, "Hf": 0.02, "Ag": 0.5, "Dy": 0.0}, "lowest_empty_state_shares": {"O": 0.49, "Si": 0.03, "Hf": 0.09, "Ag": 0.32, "Dy": 0.07}, "threshold_shift_V": -1.253, "largest_force_left_eV_per_angstrom": 0.573, "dopants": {"Ag": {"effective_coordination_number": 2.95, "oxygen_bond_angstrom": 2.319, "share_of_its_oxygens_on_Si": 0.42, "share_of_its_oxygens_on_Hf": 0.75}, "Dy": {"effective_coordination_number": 4.7, "oxygen_bond_angstrom": 2.227, "share_of_its_oxygens_on_Si": 0.5, "share_of_its_oxygens_on_Hf": 0.67}}, "Si_O_Si_bridges": 44, "oxygens_on_one_Si": 9, "O_O_bonds": 0}, "structure_from_the_learned_potentials": {"cell_angstrom": [10.5, 10.5, 29.0], "elements": "O Si O O O O O O Si Si O O O Si O O O Si O O Si O O O Si Si O Si Si Si Si O O O O O O Si Si O Si O Si O O O O O Si Si O O O Si O O O Si O O Si O Si O O Si Si O O O O O Hf O O O Hf O O O O O O O O O Hf O Hf O O O O O O O Hf O O O O O Hf O Hf O O O Hf O Hf Hf Hf O O O Hf O Hf Hf O O O Hf Hf O Hf O Hf O O Hf O O O Hf O Hf Hf Hf O Hf O O O O O O Ag Dy O Dy Dy Ag Ag Dy O O O Ag", "tags": "1100001100011111010100011011000110001000100101011100010010010101011010002121112222112222121221221112211112122222121211112112212221221111121221111111111111111111", "positions_angstrom": [[9.906, 4.036, 12.29], [0.69, 1.221, 9.416], [7.84, 9.416, 5.815], [8.157, 5.403, 7.605], [1.144, 0.239, 6.062], [3.814, 4.537, 5.803], [6.33, 8.913, 10.662], [6.896, 0.786, 9.724], [5.002, 1.686, 6.338], [2.759, 5.348, 6.765], [5.724, 2.92, 5.592], [5.681, 1.897, 13.016], [5.811, 8.678, 13.366], [4.563, 1.806, 14.165], [4.211, 6.069, 12.426], [6.806, 6.748, 11.993], [7.448, 3.324, 9.113], [10.248, 5.302, 11.309], [1.737, 1.59, 8.184], [4.345, 10.41, 9.816], [8.158, 5.497, 5.977], [0.932, 2.723, 5.864], [3.029, 6.828, 6.184], [9.4, 5.028, 9.918], [9.739, 8.276, 11.957], [9.995, 9.21, 8.868], [9.935, 8.631, 10.374], [9.644, 2.478, 11.842], [6.322, 9.556, 6.381], [4.019, 7.942, 6.799], [8.679, 4.283, 8.655], [5.338, 5.603, 10.12], [9.628, 6.643, 12.022], [1.177, 5.092, 6.664], [6.14, 9.698, 7.999], [0.122, 8.522, 5.819], [3.005, 9.302, 11.888], [4.744, 5.787, 8.661], [5.435, 4.437, 6.046], [9.903, 0.354, 8.917], [5.592, 5.697, 11.738], [5.652, 0.36, 5.721], [0.051, 3.935, 6.442], [6.275, 4.348, 12.355], [9.838, 3.474, 7.837], [5.513, 2.702, 10.544], [8.956, 8.503, 7.855], [1.638, 0.252, 10.311], [3.165, 0.083, 10.912], [6.303, 2.203, 9.21], [4.578, 7.365, 8.236], [5.369, 8.294, 5.968], [9.338, 4.465, 5.488], [6.768, 8.376, 12.14], [8.583, 6.984, 5.577], [2.973, 9.179, 6.709], [10.488, 2.346, 10.389], [1.333, 9.26, 6.666], [5.412, 1.902, 7.883], [3.2, 1.36, 11.92], [9.041, 8.372, 6.233], [4.686, 0.335, 14.887], [1.845, 1.586, 6.564], [8.304, 8.843, 12.453], [5.596, 4.886, 7.608], [6.428, 2.804, 11.908], [5.912, 10.005, 9.562], [3.397, 1.702, 6.155], [0.472, 8.738, 12.924], [3.217, 5.222, 8.348], [0.969, 8.95, 8.222], [6.674, 5.241, 5.348], [6.48, 7.743, 23.226], [2.419, 5.016, 15.989], [10.436, 6.005, 23.6], [1.312, 5.025, 18.432], [8.369, 9.43, 17.401], [9.447, 2.639, 19.965], [2.378, 9.501, 23.647], [5.182, 9.492, 23.596], [2.696, 4.245, 21.823], [10.477, 4.256, 21.636], [3.958, 9.304, 19.972], [2.997, 2.289, 14.287], [2.378, 5.995, 23.641], [7.952, 0.746, 21.835], [6.478, 0.744, 23.223], [7.624, 9.497, 23.652], [10.39, 4.38, 19.617], [10.483, 0.748, 21.639], [9.202, 5.88, 19.987], [10.428, 2.508, 23.59], [2.702, 0.746, 21.832], [1.353, 5.539, 11.308], [5.233, 7.738, 21.638], [7.955, 7.75, 21.842], [3.757, 0.693, 19.18], [7.449, 1.968, 16.556], [6.624, 3.064, 19.071], [5.226, 4.242, 21.63], [2.372, 2.5, 23.642], [3.711, 1.497, 17.283], [8.278, 2.465, 18.293], [9.401, 7.84, 18.056], [3.086, 3.121, 16.243], [10.485, 7.762, 21.647], [4.436, 7.526, 17.479], [7.949, 4.252, 21.83], [3.816, 5.995, 22.113], [7.619, 2.497, 23.641], [9.067, 6.0, 22.126], [1.228, 4.249, 23.219], [5.755, 0.981, 16.644], [5.231, 0.739, 21.635], [5.098, 2.792, 15.42], [5.181, 5.988, 23.592], [5.196, 7.757, 19.368], [1.818, 0.081, 18.544], [2.986, 6.086, 17.741], [8.008, 6.436, 18.35], [5.177, 2.496, 23.588], [6.68, 9.668, 16.268], [1.598, 7.438, 17.146], [1.234, 7.75, 23.23], [1.229, 0.749, 23.224], [3.866, 2.548, 19.986], [3.818, 9.496, 22.118], [7.624, 5.994, 23.65], [9.062, 2.501, 22.116], [5.62, 0.378, 18.502], [10.434, 9.508, 23.61], [3.813, 2.496, 22.112], [1.08, 2.574, 16.579], [0.01, 6.559, 14.946], [6.301, 5.895, 19.332], [0.972, 8.21, 15.452], [9.209, 4.237, 17.867], [6.474, 4.245, 23.218], [0.726, 0.592, 17.011], [9.071, 9.501, 22.13], [2.703, 7.748, 21.834], [5.107, 4.203, 19.489], [9.285, 0.617, 18.072], [7.706, 6.096, 16.428], [1.675, 10.319, 15.42], [4.151, 4.302, 17.693], [7.022, 8.274, 18.677], [2.794, 7.94, 14.531], [2.545, 3.552, 11.541], [1.61, 0.41, 13.293], [9.961, 9.536, 16.156], [4.838, 8.638, 15.198], [0.275, 4.971, 16.339], [0.743, 8.618, 19.478], [6.565, 4.414, 15.854], [2.449, 7.278, 12.468], [10.319, 1.455, 12.859], [7.993, 2.365, 11.772], [3.805, 6.084, 19.765], [8.278, 6.34, 14.231]]}, "structure_after_r2SCAN": {"cell_angstrom": [10.5, 10.5, 29.0], "elements": "O Si O O O O O O Si Si O O O Si O O O Si O O Si O O O Si Si O Si Si Si Si O O O O O O Si Si O Si O Si O O O O O Si Si O O O Si O O O Si O O Si O Si O O Si Si O O O O O Hf O O O Hf O O O O O O O O O Hf O Hf O O O O O O O Hf O O O O O Hf O Hf O O O Hf O Hf Hf Hf O O O Hf O Hf Hf O O O Hf Hf O Hf O Hf O O Hf O O O Hf O Hf Hf Hf O Hf O O O O O O Ag Dy O Dy Dy Ag Ag Dy O O O Ag", "tags": "1100001100011111010100011011000110001000100101011100010010010101011010002121112222112222121221221112211112122222121211112112212221221111121221111111111111111111", "positions_angstrom": [[9.797, 4.023, 12.303], [0.66, 1.286, 9.416], [7.84, 9.416, 5.815], [8.157, 5.403, 7.605], [1.144, 0.239, 6.062], [3.814, 4.537, 5.803], [6.242, 8.84, 10.558], [6.856, 0.783, 9.741], [5.002, 1.686, 6.338], [2.759, 5.348, 6.765], [5.724, 2.92, 5.592], [5.645, 1.805, 12.957], [5.518, 8.71, 13.184], [4.09, 1.629, 13.551], [4.071, 5.965, 12.453], [6.647, 6.732, 12.015], [7.448, 3.324, 9.113], [10.073, 5.314, 11.329], [1.737, 1.59, 8.184], [4.3, 10.401, 9.729], [8.158, 5.497, 5.977], [0.932, 2.723, 5.864], [3.029, 6.828, 6.184], [9.335, 5.039, 9.91], [9.525, 8.251, 11.907], [9.995, 9.21, 8.868], [9.866, 8.642, 10.361], [9.538, 2.473, 11.783], [6.322, 9.556, 6.381], [4.019, 7.942, 6.799], [8.679, 4.283, 8.655], [5.275, 5.594, 10.134], [9.379, 6.636, 11.95], [1.177, 5.092, 6.664], [6.14, 9.698, 7.999], [0.122, 8.522, 5.819], [2.796, 9.041, 11.552], [4.744, 5.787, 8.661], [5.435, 4.437, 6.046], [9.903, 0.354, 8.917], [5.468, 5.647, 11.757], [5.652, 0.36, 5.721], [0.051, 3.935, 6.442], [6.174, 4.312, 12.362], [9.838, 3.474, 7.837], [5.457, 2.716, 10.508], [8.956, 8.503, 7.855], [1.67, 0.511, 10.442], [3.166, -0.073, 10.864], [6.289, 2.213, 9.213], [4.578, 7.365, 8.236], [5.369, 8.294, 5.968], [9.338, 4.465, 5.488], [6.579, 8.364, 12.078], [8.583, 6.984, 5.577], [2.973, 9.179, 6.709], [10.379, 2.403, 10.331], [1.333, 9.26, 6.666], [5.412, 1.902, 7.883], [3.492, 0.949, 12.099], [9.041, 8.372, 6.233], [4.107, 0.29, 14.539], [1.845, 1.586, 6.564], [8.108, 8.857, 12.392], [5.596, 4.886, 7.608], [6.344, 2.768, 11.898], [5.879, 10.007, 9.537], [3.397, 1.702, 6.155], [0.241, 8.714, 12.875], [3.217, 5.222, 8.348], [0.969, 8.95, 8.222], [6.674, 5.241, 5.348], [5.872, 7.884, 22.784], [1.916, 5.109, 15.545], [9.828, 6.146, 23.158], [0.748, 5.047, 17.958], [7.836, 9.533, 17.016], [8.866, 2.803, 19.505], [1.77, 9.642, 23.205], [4.575, 9.633, 23.154], [2.089, 4.387, 21.381], [9.869, 4.398, 21.194], [3.401, 9.447, 19.533], [2.468, 2.284, 13.804], [1.771, 6.136, 23.199], [7.345, 0.888, 21.394], [5.871, 0.885, 22.781], [7.017, 9.638, 23.211], [9.788, 4.54, 19.178], [9.876, 0.889, 21.198], [8.599, 6.027, 19.545], [9.821, 2.649, 23.148], [2.094, 0.887, 21.39], [1.164, 5.587, 11.322], [4.626, 7.879, 21.196], [7.347, 7.892, 21.4], [3.23, 0.841, 18.767], [6.842, 2.202, 16.11], [6.079, 3.221, 18.695], [4.618, 4.384, 21.188], [1.765, 2.641, 23.2], [3.178, 1.637, 16.869], [7.685, 2.619, 17.849], [8.794, 7.848, 17.501], [2.641, 3.198, 15.766], [9.877, 7.903, 21.205], [3.921, 7.594, 17.109], [7.341, 4.393, 21.388], [3.209, 6.136, 21.671], [7.012, 2.638, 23.2], [8.459, 6.142, 21.684], [0.621, 4.39, 22.778], [5.202, 1.114, 16.178], [4.624, 0.88, 21.193], [4.49, 2.784, 14.88], [4.574, 6.129, 23.15], [4.643, 7.887, 18.989], [1.259, 0.307, 18.192], [2.449, 6.16, 17.342], [7.361, 6.532, 17.895], [4.57, 2.637, 23.147], [6.212, 9.825, 15.883], [1.107, 7.624, 16.99], [0.627, 7.892, 22.788], [0.622, 0.891, 22.782], [3.3, 2.698, 19.553], [3.21, 9.637, 21.676], [7.017, 6.135, 23.209], [8.454, 2.642, 21.674], [5.091, 0.534, 18.051], [9.827, 9.65, 23.169], [3.205, 2.638, 21.67], [0.572, 2.652, 16.074], [-0.453, 6.61, 14.72], [5.724, 6.042, 18.997], [0.496, 8.279, 15.246], [8.582, 4.425, 17.39], [5.867, 4.386, 22.776], [0.168, 0.728, 16.656], [8.463, 9.642, 21.688], [2.095, 7.89, 21.393], [4.542, 4.334, 19.074], [8.694, 0.762, 17.65], [6.617, 6.385, 16.049], [1.237, 10.336, 15.216], [3.655, 4.397, 17.245], [6.477, 8.419, 18.323], [2.413, 7.986, 14.423], [2.142, 3.902, 12.302], [1.406, 0.281, 13.14], [9.464, 9.644, 15.798], [4.51, 8.578, 15.037], [-0.217, 4.829, 15.89], [0.218, 8.583, 19.004], [5.846, 4.52, 15.339], [2.294, 7.187, 12.436], [10.165, 1.392, 12.755], [7.909, 2.384, 11.706], [3.205, 6.186, 19.344], [7.856, 6.376, 14.2]]}, "notes_on_the_results": {"known_limit": "Where our DFT code holds a lanthanide's 4f shell in the core, it uses pslibrary's PAW files with an added f projector. That projector was set by agreement with VASP, so a repeat in VASP isn't wholly independent. "}, "run_times": ["melt and quench of 2 cells with the learned potential PET-MAD, 64 runs (160 atoms): 2,062 to 4,887 s each on 4 vCPUs (AMD EPYC, Intel Xeon).", "r²SCAN relaxation in our DFT code, 120 runs (160 atoms): 135 to 909 s each on 16 vCPUs (AMD EPYC, Intel Xeon).", "HSE06 single point in our DFT code, 3 runs (160 atoms): 547 to 818 s each on 16 vCPUs (AMD EPYC)."]}